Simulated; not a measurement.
{"formula": "TlAsSe2", "space_group": "P2_1/c", "property": "the band gap in LAK, TASK, mTASK or HLE17, semilocal stand-ins for a hybrid", "method": {"name": "a meta-GGA made for gaps, starting from the crystal as relaxed in r²SCAN+rVV10", "program": "VASP 6.6.1", "settings": {"functional": "LAK"}, "run_in": "LAK", "in_general": "Each meta-GGA is self-consistent on the ground state's structure and magnetic order, without spin–orbit coupling. Against measured gaps, our mean signed errors for s–p semiconductors and for insulators over 4.5 eV were: TASK +0.1 and −0.5 eV, mTASK +0.4 and +0.5, LAK −0.2 and −2.4, HLE17 −0.3 and −1.7, and r²SCAN −0.6 and −2.5. All were low for oxides with empty d shells, and TASK averaged −0.7 in oxides and fluorides. VASP gives the levels, and our own scripts find the band edges. Any check in GPAW calls Libxc through a wrapper of our own for LAK and HLE17, and makes some of its PAW files afresh."}, "structure": {"cell": {"a": 6.258, "b": 23.682, "c": 12.416, "beta": 107.32}, "sites": [["Tl", "4e", 0.0546, 0.1796, 0.2783], ["Tl", "4e", 0.1395, 0.5655, 0.6044], ["Tl", "4e", 0.1523, 0.0771, 0.6179], ["Tl", "4e", 0.3253, 0.172, 0.9959], ["As", "4e", 0.2198, 0.708, 0.0045], ["As", "4e", 0.3701, 0.6871, 0.7456], ["As", "4e", 0.4038, 0.5538, 0.3561], ["As", "4e", 0.4217, 0.0559, 0.3955], ["Se", "4e", -0.0013, 0.6866, 0.7598], ["Se", "4e", 0.1511, 0.6946, 0.478], ["Se", "4e", 0.2209, 0.0631, 0.1636], ["Se", "4e", 0.2255, 0.5638, 0.1488], ["Se", "4e", 0.3423, 0.044, 0.8705], ["Se", "4e", 0.3464, 0.5432, 0.8877], ["Se", "4e", 0.4344, 0.1929, 0.5485], ["Se", "4e", 0.4402, 0.7145, 0.2153]], "relaxed_in": "r²SCAN+rVV10", "starting_structure": "a measured one from the Crystallography Open Database"}, "values": {"band_gap_in_LAK_in_eV": 1.32, "excess_of_the_least_direct_gap_over_the_band_gap_in_LAK_in_eV": 0}, "notes_on_the_results": {"notes": ["Band gap in LAK, by VASP, on the structure that r²SCAN+rVV10 gave: 1.32 eV, direct, at a point near k = (0.5, 0.23, 0). Here k is in the reciprocal axes of the conventional cell.", "Band gap in r²SCAN+rVV10 itself, by our DFT code in the ground state: 1.16 eV, direct, at a point near k = (0.5, 0.23, 0)."]}, "run_times": {"this_calculation": ["VASP, LAK ground state and band-edge search (64 atoms, 8 k-points): 82 min on 60 vCPUs (Intel Xeon)."]}}